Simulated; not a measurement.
{"formula": "LiGa3I4", "space_group": "I4/mmm", "property": "electric field gradients and quadrupole couplings", "method": {"name": "r²SCAN+rVV10", "program": "dft", "known_error": "In our tests on 74 crystals, 83 quadrupole couplings of various elements lay typically 10% from the measured ones, and within 25% four times in five, though small ones can be far off."}, "notes": ["The gradients are for atoms at rest. Vzz is the tensor's principal value of largest size. A coupling is the size of eQVzz/h, for the isotope's tabulated quadrupole moment Q (Stone, IAEA, INDC(NDS)-0833, 2021). A site's number counts its element's sites in the structure's order.", "Spin–orbit coupling is left out, which can move the gradients at and beside I. In our tests it moved some heavy elements' by next to nothing, and Bi's in Bi₂Se₃ by over half.", "The remaining notes are on the crystal's structure and ground state.", "The gap of a halide in r²SCAN+rVV10 is typically 25 to 35% too narrow, by our tests."], "values": {"sites": {"Li": {"Vzz_1e21_V_per_m2": -0.056, "asymmetry": 0.0, "isotope": "7Li", "quadrupole_coupling_size_MHz": 0.054, "highest_NQR_line_MHz": 0.027}, "Ga1": {"Vzz_1e21_V_per_m2": 2.56, "asymmetry": 0.0, "isotope": "69Ga", "quadrupole_coupling_size_MHz": 10.6, "highest_NQR_line_MHz": 5.3}, "Ga2": {"Vzz_1e21_V_per_m2": -0.46, "asymmetry": 0.0, "isotope": "69Ga", "quadrupole_coupling_size_MHz": 1.88, "highest_NQR_line_MHz": 0.942}, "I1": {"Vzz_1e21_V_per_m2": -8.35, "asymmetry": 0.16, "Vzz_axis": "at right angles to c (towards a neighbouring Li)", "isotope": "127I", "quadrupole_coupling_size_MHz": 139, "highest_NQR_line_MHz": 41.5}, "I2": {"Vzz_1e21_V_per_m2": -2.58, "asymmetry": 0.0, "Vzz_axis": "along c (towards a neighbouring Li)", "isotope": "127I", "quadrupole_coupling_size_MHz": 42.8, "highest_NQR_line_MHz": 12.9}}}, "structure": {"cell": {"a": 6.417, "c": 12.709}, "sites": [["Li", "2a", 0, 0, 0], ["Ga", "2b", 0, 0, 0.5], ["Ga", "4d", 0, 0.5, 0.25], ["I", "4c", 0, 0.5, 0], ["I", "4e", 0, 0, 0.2341]], "relaxed_in": "r²SCAN+rVV10", "starting_structure": "a calculated one from the Alexandria database"}, "ground_state": {"method": "r²SCAN+rVV10", "program": "dft", "energy_above_hull_meV_per_atom": 117, "magnetic_order": "none"}, "notes_on_the_results": {"notes": ["By Löwdin's projections, I1's p orbital along the axis of Vzz holds 1.88 electrons, and the two across it 1.69 each on average; I2's p orbital along the axis of Vzz holds 1.80 electrons, and the two across it 1.70 each on average. These counts move charge from anions to cations, so they compare only between sites with like neighbours, and to about 0.03 electron. In our tests an imbalance of under 0.2 electron followed the gradient poorly."]}, "run_times": {"this_property": ["r²SCAN+rVV10 single point with electric field gradients (8 atoms, 147 k-points): 18 s on 4 vCPUs (Intel Xeon).", "r²SCAN+rVV10 single point (8 atoms, 147 k-points): 23 s on 4 vCPUs (Intel Xeon).", "Together these used 2.7 vCPU-minutes."]}}